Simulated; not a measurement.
{"formula": "CuGeSe3", "space_group": "P2_1/m", "property": "band gap", "method": {"name": "HSE06, without phonons or spin–orbit coupling", "program": "dft", "known_error": "In our tests HSE06 closed several narrow gaps, of up to 0.3 eV, and an optical one of 0.75 eV. A zero can also be false where the real crystal has a lower symmetry."}, "notes": ["The calculation keeps the crystal's symmetry, so it could miss a gap that needs orbitals or charges to order, or atoms to pair."], "caution": "The crystal's structure or ground state is in some doubt; see the notes after the results.", "structure": {"cell": {"a": 6.849, "b": 3.598, "c": 9.741, "beta": 99.57}, "sites": [["Cu", "2e", 0.1746, 0.25, 0.1748], ["Ge", "2e", 0.2994, 0.25, 0.6901], ["Se", "2e", 0.0628, 0.25, 0.8457], ["Se", "2e", 0.6014, 0.25, 0.8491], ["Se", "2e", 0.7436, 0.25, 0.4693]], "relaxed_in": "r²SCAN+rVV10", "starting_structure": "a calculated one from the Alexandria database"}, "values": {"band_gap_eV": 0.0}, "ground_state": {"method": "r²SCAN+rVV10", "program": "dft", "energy_above_hull_meV_per_atom": 87, "band_gap_eV": 0.0, "magnetic_order": "none"}, "notes_on_the_results": {"notes": ["The remaining notes are on the crystal's structure and ground state.", "The crystal's relaxation moved far from the starting structure."]}, "run_times": {"this_property": ["HSE06 single point with band energies (10 atoms, 72 k-points, bands at 10 k-points): 46 s on 16 vCPUs (AMD EPYC).", "HSE06 single point (10 atoms, 72 k-points): 28 s on 16 vCPUs (AMD EPYC).", "Together these used 20 vCPU-minutes."]}}